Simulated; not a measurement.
{"formula": "CsYFeS3", "space_group": "P2_1/m", "property": "effective masses", "method": {"name": "r²SCAN+rVV10 without spin–orbit coupling or phonons, as the bare bands' conductivity masses, averaged over each edge's carriers at 300 K", "program": "The DFT code and BoltzTraP2 26.3.1"}, "notes": ["A carrier's mass is the harmonic mean over directions.", "The distance to the next band is the least at one k-point, among the states within 0.1 eV of the edge.", "The masses are averaged over magnetic domains.", "The moments are held in their order, which a real crystal may have lost at 300 K. Another order, even of nearly the same energy, can halve or double a heavy mass.", "Values are capped at 50 mₑ. A heavier mass is only rough, and the interpolation's noise can make it far too light.", "The remaining notes are on the crystal's structure and ground state.", "r²SCAN's large moments can open a gap in a chalcogenide or pnictide of Fe, Co or Ni that is really a metal, as FeSe is, though a real gap may also be over twice as wide.", "r²SCAN+rVV10 can choose the wrong magnetic order, or give one to a crystal that really has none.", "r²SCAN puts the magnetic metals Cr, Fe and Co too low in energy beside many of their compounds, so this crystal's energy above the hull may be too high."], "caution": "Some of these results are doubtful; see the notes after them.", "values": {"electron_mass_mₑ": 13, "electron_masses_by_direction_mₑ": {"along b": 6.2, "at 8° from [101]": 17, "at 10° from [10−1]": "over 50"}, "electron_density_of_states_mass_mₑ": 9.4, "effective_density_of_conduction_states_at_300_K_per_cm3": 7.2e+20, "distance_to_the_next_conduction_band_of_its_spin_eV": 0.23, "hole_mass_mₑ": 13, "hole_masses_by_direction_mₑ": {"along b": 4.6, "at 7° from the normal to the ab plane": "over 50", "at 7° from a": "over 50"}, "hole_density_of_states_mass_mₑ": 8.7, "effective_density_of_valence_states_at_300_K_per_cm3": 6.5e+20, "distance_to_the_next_valence_band_of_its_spin_eV": 0.65}, "structure": {"cell": {"a": 9.381, "b": 3.954, "c": 9.592, "beta": 111.2}, "sites": [["Cs", "2e", 0.2113, 0.25, 0.2393], ["Y", "2e", 0.6663, 0.25, 0.1419], ["Fe", "2e", 0.0747, 0.25, 0.5947], ["S", "2e", 0.1266, 0.25, 0.8478], ["S", "2e", 0.526, 0.25, 0.8428], ["S", "2e", 0.8175, 0.25, 0.4581]], "relaxed_in": "r²SCAN+rVV10", "starting_structure": "a calculated one from the Open Quantum Materials Database"}, "ground_state": {"method": "r²SCAN+rVV10", "program": "dft", "energy_above_hull_meV_per_atom": 31, "magnetic_order": "antiferromagnetic"}, "notes_on_the_results": {"notes": ["Electrons: 6.25 mₑ along b, 16.6 at 8° from [101] and 96 at 10° from [10−1], with a harmonic mean of 13.0. Their density-of-states mass, with all bands and valleys, is 9.37 mₑ. At the edge's own wavevector, the next band of its spin lies 0.31 eV higher. Among the states within 0.1 eV of the edge, that vertical distance falls to about 0.23 eV.", "Holes: 4.58 mₑ along b, 58 at 7° from the normal to the ab plane and 260 at 7° from a, with a harmonic mean of 12.5. Their density-of-states mass, with all bands and valleys, is 8.71 mₑ. At the edge's own wavevector, the next band of its spin lies 0.79 eV lower. Among the states within 0.1 eV of the edge, that vertical distance falls to about 0.65 eV.", "HSE06 puts a band edge in another valley, so the masses may differ from these.", "The gap of these bands, 0.36 eV, is well under HSE06's, 2.21, but HSE06 can overstate the gaps of such compounds, so either may be the nearer.", "The real crystal may be a metal, without these band edges.", "The magnetic cell is twice as large as the crystal's primitive cell. That folds the bands, so the next band can be the same one, brought from another wavevector.", "The remaining notes are on the crystal's structure and ground state.", "In its magnetic order, a distortion shifts atoms by up to 0.06 Å, which is averaged out in the structure that is given."], "on_the_method": {"known_error": "We have no test on magnets or on bands as narrow as its electrons' and holes', whose masses depend strongly on the functional, and whose real carriers often hop as small polarons."}}, "run_times": {"this_property": ["r²SCAN+rVV10 single point with band energies, 4 runs (24 atoms, 64 k-points, spin-polarised): from 80 s (bands at 50 k-points) to 4.8 min (bands at 320 k-points) on 16 vCPUs (Intel Xeon), summing to 12 min.", "BoltzTraP2, band interpolation and Boltzmann transport (24 atoms, 10 bands, 304 irreducible k-points): 3 s on 4 vCPUs (Intel Xeon).", "Together these used 3.2 vCPU-hours."]}}